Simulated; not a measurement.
{"step": "Mo((CH3)3CN)2(N(CH3)2)2* → Mo((CH3)3CN)2(N(CH3)2)* + N(CH3)2*", "covered_by": "CH3*, 8 in the cell, or 4.8 a nm²", "face": "tetragonal MoSi₂(112)", "about": "Part of a network of reactions for the thermal atomic layer deposition of MoSi2 on itself. The slab was cut from the crystal at rev-vdW-DF2's lattice (a = 3.215, c = 7.867 Å), and is 8.3 Å thick, with its lowest 57% of atoms held and Si outermost. In rev-vdW-DF2 it had the lowest surface energy of 19 endings of 9 low-index faces that aren't polar, each in its smallest cell, at chemical potentials midway between those of the film's equilibria with its two neighbouring solids. In rev-vdW-DF2's tests of this slab with Cl, CO and an adatom, a finer k-mesh than the energies' moved an energy of adsorption by up to 0.02 eV (1.8%), a wider cell (where the site was the same) by 0.03 eV (2.3%), and more held layers by 0.09 eV (7.4%), where the percentages are of those energies' mean size. Its outer atoms shift off their symmetric places, in patterns that lie within 0.02 eV a cell of one another. The film is taken to be this form of the crystal, though it may grow in another, or be amorphous.", "method": "Plane-wave PAW DFT in our DFT code. rev-vdW-DF2 made the structures and vibrations, from starts that learned potentials proposed, and r²SCAN+rVV10, optB88-vdW and RPBE are single points on those structures. optB88-vdW is close kin to rev-vdW-DF2, so their agreement shows little. RPBE has no dispersion, so it binds large fragments too weakly, to the slab and to each other. A star marks what is adsorbed. Energies are electronic, with no zero-point energy unless they say so. PET-MAD ran with D3 dispersion. The slab is Mo32Si80, with its lowest 64 atoms held, in a cell of 1.65 nm² by 27.5 Å, with a dipole correction. Its k-mesh is 2×2 shifted for structures and 2×2 shifted for energies, which are extrapolated from a Gaussian smearing of 0.2 eV. Each energy had a search for lower electronic states. rev-vdW-DF2's also tested for a magnet, and the other methods have spin only where it found one. In a bond or a structure the slab's atoms are marked (s) and the layer's (l), and z is from the slab's highest atom under the layer alone. Atoms count as bonded within 1.22 times the sum of their covalent radii plus 0.1 Å, and hollows of different stacking aren't told apart. Wavenumbers are with the slab held still, so by the reduced mass the stretch of a bond to one of its atoms is too low, by up to about half where that atom is much the lighter. The layer is held still too, so the stretch of a heavy atom's bond to one of its light atoms can be several times too low. The layer's copies are spectators, and whatever the equation names is added to them. Every structure has that same count, which stay whole on the slab but are arranged anew, and its energy is taken against the layer alone, as its own search arranged it, which needn't be the lowest way. What is added can squeeze the spectators into the rest of a small cell, which can cost more than on a wide face at this coverage. Only a metal atom that is added, bare or in a complex, may bond to spectators, and not if one of its ligands is their like. Any other bond to one counts as another species, and so as another step. Whether such a layer would form, or last at a process's temperature, isn't tested here. Each reactant and product is at its lowest found, in a cell of its own with the whole layer. But Mo((CH3)3CN)2(N(CH3)2)2* was sought by landing the free molecule, so a lower form may lie behind a barrier. A path may pass through such a form, and the values still count from the given one.", "the_layer_alone_in_rev-vdW-DF2": {"copies_by_their_bonds": {"C to 1 Si": 8}}, "search": "The learned potential PET-MAD began 18 scans and 40 guesses with the bonds half made, tried tops in 80 further arrangements of the spectators, and refined the lowest. A further search put DFT's top on the clean face among the spectators. DFT tried only the lowest few paths, and a lower one may exist. Moves between sites, of the spectators too, are taken to be faster than the step.", "known_errors": ["Against 15 barriers of small molecules on Ru, Rh, Ir and NiAl, derived from measurements (three are those of functionals that match molecular beams, one of them RPBE), the mean absolute error was 0.41 eV (46% of the mean size) in rev-vdW-DF2, 0.50 (55%) in r²SCAN+rVV10, 0.35 (39%) in optB88-vdW and 0.16 (18%) in RPBE. On average rev-vdW-DF2 put the 7 from the gas 0.56 eV (77%) too low, the 5 splittings on the surface 0.29 eV (31%) too low and the 3 recombinations 0.28 eV (22%) too high. In rev-vdW-DF2, 29 differences between them of over 0.2 eV (0.87 on average) were 58% off, and 86% had the right sign. So rev-vdW-DF2 missed our pass mark (0.2 eV and 25%, with differences under 50% off and 85% right in sign). RPBE met it. Trends between faces are barely tested. No measured case had a halogen, a precursor or a large ligand, or was on Mo or a silicide.", "In all 26 whole reactions that were checked against tabulated enthalpies (of metal halides, carbonyls and RuO₄), all four methods put the way from the gaseous precursor to the film too far uphill, by a mean 1.6 to 1.9 eV a molecule (47% to 57% of the mean size). Their spread doesn't show this error, and how it's shared among the steps is unknown.", "That check is of clean faces. Among spectators only two values were checked, water's binding among O on Ru and CO's barrier to burning among O on Rh (with 0.44 of a layer, against the measured 0.5), and the mean absolute error was 0.18 eV (20% of the mean size) in rev-vdW-DF2, 0.33 (37%) in r²SCAN+rVV10, 0.18 (21%) in optB88-vdW and 0.27 (30%) in RPBE. These are too few for a pass.", "A lower arrangement may exist. A fragment that is no step's reactant has seldom had such a start.", "Of 161 random states and tops on covered faces, a search twice as long from another seed found one lower by over 0.1 eV for 29 (18%), by 1.12 eV at most, and only a higher one for 25. It found one for 1 of the 2 that had none.", "In 14 random cases with no spin in the narrower cells, VASP's r²SCAN+rVV10 gave the saddles' heights over their two ends within 0.008 eV of this program's on average (1.0% of their mean size), and 0.04 eV at worst."], "outcome": "The top is a saddle that was converged on DFT's forces, with a negative curvature along its mode. DFT relaxations from its two sides gave the structures before and after it. Those could stop at 0.05 eV/Å, so either may be a shelf and no true minimum.", "top_above_the_reactants_eV": {"covered": {"rev-vdW-DF2": 1.82, "r²SCAN+rVV10": 1.46, "optB88-vdW": 1.81, "RPBE": 5.23, "range": "3.77 eV, 146% of their mean size (0.36 eV without RPBE)"}, "clean": {"rev-vdW-DF2": 0.3, "r²SCAN+rVV10": 0.36, "optB88-vdW": 0.3, "RPBE": 0.23}}, "top_above_the_free_molecule_eV": {"covered": {"rev-vdW-DF2": 1.24, "r²SCAN+rVV10": 0.8, "optB88-vdW": 0.95, "RPBE": 5.61, "range": "4.81 eV, 224% of their mean size (0.44 eV without RPBE)", "signs": "agree"}, "clean": {"rev-vdW-DF2": -2.78, "r²SCAN+rVV10": -3.11, "optB88-vdW": -2.95, "RPBE": 0.18}}, "rise_of_the_top_from_the_clean_face_eV": {"rev-vdW-DF2": 4.02, "r²SCAN+rVV10": 3.91, "optB88-vdW": 3.9, "RPBE": 5.43, "range": "1.53 eV, 35% of their mean size (0.12 eV without RPBE)", "signs": "agree"}, "rates": {"about": "By transition-state theory, at kT/h over the highest in free energy of the top and the two sides, with no tunnelling, diffusion or count of equivalent paths. Where two fragments meet, a constant is per site, and is to be multiplied by both coverages. The adsorbate's atoms vibrate harmonically on a rigid slab, with imaginary modes and those under 50 cm⁻¹ raised to that, which understates the entropy of what is loosely bound. They leave out the layer's own vibrations and the entropy of its arrangements. The products apart have no energy here, so no rise to them is counted.", "°C": [200, 300, 400], "forward": {"rev-vdW-DF2_zero_point_change_to_the_top_eV": 0.15, "rev-vdW-DF2_prefactor_over_the_top_at_300_°C_per_s": "1.2e+08", "log10_rate_constant_per_s": {"rev-vdW-DF2": [-12.7, -9.2, -6.7], "r²SCAN+rVV10": [-8.9, -6.0, -4.0], "optB88-vdW": [-12.6, -9.1, -6.6], "RPBE": [-49.1, -39.2, -32.3], "range": [40.2, 33.2, 28.3], "range_without_RPBE": [3.8, 3.2, 2.7]}}, "from_the_gas": {"about": "Of an ideal gas that is trapped at every collision, and then either leaves or takes this step, on 15 sites a nm². It assumes a free way to where the path begins, which may be a ready hole in the layer, so the real chance may be orders of magnitude lower.", "collisions_per_site_and_s_at_10_Pa": [4500.0, 4100.0, 3700.0], "log10_chance_per_collision_if_the_way_in_is_free": {"rev-vdW-DF2": [-26.0, -23.4, -21.5], "r²SCAN+rVV10": [-21.3, -19.5, -18.2], "optB88-vdW": [-22.9, -20.8, -19.3], "RPBE": [-72.5, -61.8, -54.2], "range": [51.2, 42.3, 36.0], "range_without_RPBE": [4.7, 3.9, 3.3]}}}, "in_rev-vdW-DF2": {"apart": {"Mo((CH3)3CN)2(N(CH3)2)2*": "it lies clear of the slab"}, "along_the_path": {"before": {"eV_against_the_top_on_the_structures_mesh": -0.48, "parting_Mo1–N34_Å": 2.23, "bonded": "Mo to 1 Si; N to 1 Si (×2)"}, "top": {"eV_against_the_top_on_the_structures_mesh": 0.0, "parting_Mo1–N34_Å": 3.21, "bonded": "Mo to 2 Si; N to 1 Si (×2)"}, "after": {"eV_against_the_top_on_the_structures_mesh": -0.14, "parting_Mo1–N34_Å": 3.89, "bonded": "Mo to 2 Si; N to 1 Si (×2)"}}, "at_the_top": {"bonds_to_the_slab_Å": {"Mo1–Si(s)": [2.82, 2.82], "N34–Si(s)": [1.76], "N43–Si(s)": [1.91]}, "own_bonds_Å": {"C2–C6": 1.54, "C6–C7": 1.54, "C6–C11": 1.54, "Mo1–N15": 1.77, "C6–N15": 1.46, "C16–C20": 1.54, "C20–C21": 1.54, "C20–C25": 1.54, "Mo1–N29": 1.78, "C20–N29": 1.47, "C30–N34": 1.44, "N34–C35": 1.45, "Mo1–N43": 2.19, "C39–N43": 1.48, "N43–C44": 1.48}, "bader_charge_e": -0.88, "bader_charges_e": {"Mo1": 1.7, "C2": 0.02, "C6": 0.38, "C7": 0.03, "C11": 0.03, "N15": -1.0, "C16": 0.03, "C20": 0.37, "C21": 0.03, "C25": 0.03, "N29": -1.01, "C30": 0.37, "N34": -1.43, "C35": 0.34, "C39": 0.3, "N43": -1.33, "C44": 0.29}, "work_function_eV": {"the_layer_alone": 4.2, "with_it": 3.34}, "wavenumbers_cm-1": "52i 53 65 75 77 90 94 103 106 119 122 139 141 154 163 174 195 206 209 222 230 241 251 258 262 280 290 298 303 310 315 321 324 325 351 368 372 376 385 393 454 454 487 495 514 542 556 581 597 788 792 893 894 898 901 911 931 937 978 1002 1004 1008 1012 1015 1048 1061 1067 1074 1088 1119 1123 1129 1156 1173 1183 1186 1188 1192 1192 1206 1248 1332 1334 1336 1342 1364 1370 1380 1383 1399 1403 1410 1412 1417 1418 1421 1421 1426 1429 1432 1434 1438 1441 1444 1447 1448 1452 1453 1457 1467 1472 2839 2895 2897 2946 2947 2949 2951 2954 2954 2958 2968 2978 3000 3012 3012 3016 3017 3019 3022 3024 3025 3039 3040 3043 3046 3056 3056 3063 3090 3109", "to_the_nearest_spectators_Å": ["H4–H(l) 1.90", "H32–H(l) 1.94", "H19–H(l) 2.02"], "structure_Å": "Mo1 0.00 0.00 2.03; C2 2.69 2.63 3.94; H3 3.60 2.23 3.50; H4 2.26 3.38 3.26; H5 2.96 3.14 4.88; C6 1.67 1.51 4.23; C7 0.53 2.09 5.09; H8 0.15 3.03 4.66; H9 0.90 2.31 6.11; H10 -0.30 1.38 5.16; C11 2.40 0.41 5.02; H12 1.73 -0.43 5.24; H13 3.27 0.04 4.46; H14 2.77 0.83 5.97; N15 1.13 0.98 2.98; C16 -2.54 -2.56 3.84; H17 -3.13 -2.39 2.94; H18 -3.19 -2.95 4.64; H19 -1.78 -3.32 3.63; C20 -1.87 -1.25 4.29; C21 -0.77 -1.56 5.33; H22 -1.19 -2.20 6.12; H23 -0.39 -0.65 5.79; H24 0.07 -2.10 4.87; C25 -2.93 -0.40 5.01; H26 -3.80 -0.19 4.36; H27 -3.29 -0.96 5.88; H28 -2.52 0.56 5.37; N29 -1.29 -0.61 3.10; C30 -3.08 1.87 2.80; H31 -3.61 0.97 2.46; H32 -3.81 2.64 3.10; H33 -2.49 1.62 3.69; N34 -2.19 2.34 1.77; C35 -1.45 3.51 2.19; H36 -0.58 3.65 1.54; H37 -1.10 3.37 3.23; H38 -2.06 4.43 2.15; C39 2.51 -1.83 2.50; H40 3.02 -0.88 2.33; H41 2.39 -1.97 3.59; H42 3.11 -2.65 2.10; N43 1.18 -1.84 1.86; C44 0.52 -3.11 2.21; H45 -0.48 -3.13 1.78; H46 1.10 -3.95 1.80; H47 0.46 -3.21 3.30; Si(s) 0.03 1.29 -0.47; Si(s) 1.06 -1.60 -0.03; Si(s) -2.43 2.07 0.04; H(l) 1.15 4.67 2.44; H(l) -5.57 2.77 2.28; H(l) -1.48 -4.89 2.40"}}, "notes": ["Mo((CH3)3CN)2(N(CH3)2)2* is bound differently on the clean face (Mo to 1 Mo and 2 Si; N to 1 Si (×2)), so the two faces' values are of unlike states.", "In RPBE the reactant lies above the free molecule at this structure, so barriers and rates from that state mean little there."], "notes_on_the_results": {"doubts": ["The top, with the layer, moves an atom of the slab by about 0.9 Å, so it doesn't simply lie on the face as that was cut."]}, "run_times": ["a search for a fragment's layers with the learned potential PET-MAD (208 atoms): 7,774 s on 16 vCPUs (AMD EPYC).", "anneals by molecular dynamics, and relaxations with a learned potential, and not DFT (144 atoms): 62 s on one shared H100.", "relaxations with a learned potential, and not DFT (144 atoms): 2 s on one shared H100.", "rev-vdW-DF2 relaxation of a slab in our DFT code, 3 runs (144 atoms): 224 to 863 s each on 16 vCPUs (Intel Xeon).", "rev-vdW-DF2 single point on a slab in our DFT code, with a search for lower electronic states, 4 runs (144 to 191 atoms): 41 to 392 s each on 16 vCPUs (AMD EPYC, Intel Xeon).", "a search for a fragment's poses with the learned potential PET-MAD (159 atoms): 3,012 s on 16 vCPUs (AMD EPYC).", "a search for a step's saddles with the learned potential PET-MAD, 3 runs (159 to 191 atoms): 2,861 to 5,285 s each on 16 vCPUs (AMD EPYC).", "a search for a fragment's poses among spectators with the learned potential PET-MAD (191 atoms): 2,850 s on 16 vCPUs (AMD EPYC).", "rev-vdW-DF2 search for a saddle and its ends in our DFT code, with the learned potential PET-MAD choosing the steps (191 atoms): 1,415 s on 16 vCPUs (Intel Xeon).", "r²SCAN+rVV10 single point on a slab in our DFT code, with a search for lower electronic states, 2 runs (144 to 191 atoms): 103 to 154 s each on 16 vCPUs (AMD EPYC).", "optB88-vdW single point on a slab in our DFT code, with a search for lower electronic states, 2 runs (144 to 191 atoms): 57 to 69 s each on 16 vCPUs (AMD EPYC).", "RPBE single point on a slab in our DFT code, with a search for lower electronic states, 2 runs (144 to 191 atoms): 26 to 38 s each on 16 vCPUs (AMD EPYC).", "rev-vdW-DF2 force constants of an adsorbate by finite differences in our DFT code, 8 runs (191 atoms): 805 to 3,069 s each on 16 vCPUs (AMD EPYC, Intel Xeon)."]}